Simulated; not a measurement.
{"material": "amorphous HfO₂ on 3C-SiC", "family": "amorphous insulators on silicon, germanium and other cubic channels", "design": {"channel": "3C-SiC", "host": "Hf", "guest": "Hf", "share": 0.1, "nitrogen": 0}, "what": "band alignment of amorphous HfO₂ and 3C-SiC(001), as the mean of 10 stacks", "method": "A stack is periodic, with two abrupt interfaces on 3C-SiC(001), and has no native oxide, interlayer, hydrogen or fixed charge. Both of the channel's faces end in Si. The insulator has just enough extra anions to take the electrons of the faces' cut bonds. The insulator was melted and quenched between the faces by the learned potential PET-MAD, with every mass set to 25 u, under restraints that keep the channel whole, its back bonds free of anions, the anions apart and the film unpolarised. Then r²SCAN relaxed it for up to about eight steps at one k-point, with the channel's inner planes held, and lined up the two sides by the potentials at their atoms. The insulator's edges are medians over 6 cells of the glass alone, which PET-MAD quenched and r²SCAN relaxed. They are from PBE0 with 1/ε∞ of exact exchange, in one snapshot of PET-MAD's zero-point and 300 K vibrations. The channel's edges are HSE06's at r²SCAN's lattice, with the valence edge raised as spin–orbit coupling raises r²SCAN's. The code is our DFT code, but for the channel's lattice and spin–orbit shift and the glass's ε∞, which are VASP's. The optical permittivity is from r²SCAN in VASP.", "check_against_measurements": {"summary": "This method failed its check, against internal photoemission from one group on 12 channels and photoemission from seven groups on silicon. Between channels, a change in the insulator's conduction edge over the channel's valence edge was 0.68 eV off (root mean square), where 0.5 was allowed and predicting no change gives 0.70. A change of insulator was 0.69 eV off for electrons, against 0.64, and 0.87 for holes, against 0.92. Without silica, both were about twice as far off as predicting no change. Against internal photoemission, the conduction edges of insulators other than silica lay 0.5 eV too low on silicon, on average, and 0.5 eV too high on germanium. Barriers for holes were 0.7 eV too high on average, and Al₂O₃'s and HfO₂'s on silicon 0.9 to 2.3 eV too high. Nine of the alloy channels weren't compared, SiGe among them. The channel's gap, which the barrier for electrons subtracts, is unchecked, as are the density, the permittivity and the bonds.", "properties": {}}, "caveats": ["The potential feels no long-range field, and it sets where the ions near the interface end up, and so the interface's dipole. Melting eight pairs again in r²SCAN moved their mean barriers by up to 0.7 eV, and the standard errors leave that out.", "A stack has a gap if r²SCAN gives it over 0.3 eV at its one k-point. The others are averaged in, and the mean is unsound if they are the majority.", "By our own rule, a cell is partly crystallised if its cations' strongest Bragg peak is over half a perfect crystal's. Glassy ones have 0.15 to 0.4 of it, and some lie between.", "The hybrid's gaps of these glasses can miss those of real films by about 2 eV either way. Silica's is 9.9 eV against a measured 8.9 (Afanas'ev and Stesmans, 2000)."], "percent_of_stacks_with_a_gap": 100.0, "channel_gap_ev": 2.221, "values": {"electron_barrier_ev": 2.367, "hole_barrier_ev": 1.643, "insulator_gap_ev": 6.231, "density_g_cm3": 8.912, "optical_permittivity": 4.128}, "standard_errors_of_sampling": {"electron_barrier_ev": 0.105, "hole_barrier_ev": 0.125, "insulator_gap_ev": 0.142, "density_g_cm3": 0.178, "optical_permittivity": 0.071}, "standard_deviation_between_stacks_ev": 0.276, "with_the_glass_edges_from": {"r2scan": {"electron_barrier_ev": 1.713, "hole_barrier_ev": 0.717}, "hse06": {"electron_barrier_ev": 2.118, "hole_barrier_ev": 1.422}, "dielectric_dependent_pbe0_at_rest": {"electron_barrier_ev": 2.473, "hole_barrier_ev": 1.732}}, "partly_crystallised_but_counted_with_the_rest": {"stacks": "0 of 10", "cells_of_the_glass": "0 of 6"}, "definitions": "The barrier for holes is the channel's valence edge less the insulator's, and that for electrons is the insulator's conduction edge less the channel's. By our own rule, the glass's valence edge passes over one filled level for every 20 anions, which in oxides usually puts it 0.2 to 0.7 eV under the highest, and with nitrogen can put it further. Its conduction edge passes over up to as many empty levels that are spread over fewer than ten atoms.", "run_times": ["r²SCAN and HSE06 on the channel's crystal in our DFT code (8 atoms): 9 s on 16 vCPUs (AMD EPYC).", "melt, quench and vibrations of the glass with PET-MAD, 6 runs (99 atoms): 858 to 1,550 s each on 4 vCPUs (AMD EPYC, Intel Xeon).", "r²SCAN relaxation of the glass in our DFT code, 6 runs (99 atoms): 121 to 575 s each on 16 vCPUs (AMD EPYC, Intel Xeon).", "levels of the glass in our DFT code, once with HSE06 and twice with dielectric-dependent PBE0, 6 runs (99 atoms): 457 to 883 s each on 16 vCPUs (AMD EPYC, Intel Xeon).", "melt and quench of the insulator on the channel with PET-MAD, 10 runs (228 atoms): 994 to 1,746 s each on 16 vCPUs (AMD EPYC).", "r²SCAN relaxation of the stack in our DFT code, 10 runs (228 atoms): 122 to 511 s each on 16 vCPUs (AMD EPYC, Intel Xeon)."]}